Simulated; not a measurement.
{"formula": "TbFe3(BO3)4", "space_group": "R32", "property": "refractive index and optical absorption", "method": {"name": "r²SCAN+U by independent particles, moved to HSE06's gap, without excitons, local fields, phonons or spin–orbit coupling", "program": "our DFT code", "known_error": "We have no test on magnets or with 4f electrons held in the core, and in our tests on 54 other crystals with direct gaps over 1.2 eV, it missed the refractive index measured below the gap by 3% on average."}, "notes": ["In a magnet one shift for all transitions is crude, and those within an ion's own shell, which colour many such crystals, are missing. The 4f electrons of Tb are held in the core, so every transition from or to them is missing, and the real crystal can absorb light below these onsets.", "The onsets share the error of HSE06's gap. In our tests on 44 magnetic insulators of 3d metals, HSE06 missed the measured gap, mostly an edge of absorption, by 0.7 eV on average, and was usually too wide.", "The remaining notes are on the crystal's structure and ground state.", "Tb is calculated as trivalent, with its 4f electrons held in the core, so their moment and levels are left out. Its PAW file is pslibrary's, regenerated with an added f projector that was set by agreement with VASP.", "Tb's filled 4f level can really lie above the anions' bands, and narrow the gap greatly.", "In our tests on oxides, the gap in r²SCAN with a U missed measured ones by 0.5 eV on average, and was about as often too wide as too narrow.", "r²SCAN+U can choose the wrong magnetic order, or give one to a crystal that really has none."], "structure": {"cell": {"a": 9.56, "c": 7.58}, "sites": [["Tb", "3a", 0, 0, 0], ["Fe", "9d", 0.4518, 0, 0], ["B", "3b", 0, 0, 0.5], ["B", "9e", 0.5504, 0, 0.5], ["O", "9e", 0.1438, 0, 0.5], ["O", "9e", 0.4069, 0, 0.5], ["O", "18f", 0.0231, 0.8133, 0.1812]], "relaxed_in": "r²SCAN+U (U = 2.5 eV on Fe)", "starting_structure": "a calculated one from the Materials Project"}, "values": {"refractive_index_at_long_wavelengths": 1.92, "electronic_permittivity": 3.69, "refractive_index_at_589_nm": 1.97, "refractive_index_at_589_nm_by_polarisation": {"across c": 2.0, "along c": 1.92}, "birefringence_at_long_wavelengths": 0.077, "birefringence_at_589_nm": 0.085, "abbe_number": 23, "onset_of_direct_absorption_at_1_per_μm_eV": 3.89, "onset_above_band_gap_eV": 0.11, "onset_of_direct_absorption_at_10_per_μm_eV": 4.19, "direct_absorption_at_589_nm_per_μm": 0, "efficiency_of_an_ideal_solar_cell_0.5_μm_thick_by_direct_absorption_percent": 0.1}, "ground_state": {"method": "r²SCAN+U", "program": "our DFT code", "energy_above_hull_meV_per_atom": 19, "magnetic_order_without_4f_moments": "antiferromagnetic"}, "notes_on_the_results": {"notes": ["Every transition is moved up by 1.08 eV, which makes the least direct gap 3.78 eV, as in HSE06. That is also its band gap.", "The transition across r²SCAN+U's least direct gap is forbidden or nearly so: its Kane energy 2|p|²/m is under 0.01 eV. No transition at that point up to 3.0 eV higher has a mean Kane energy of 1 eV.", "The polarisations' onsets lie close together: their spread, from where one reaches 1 per μm to where all do, is 0.03 eV.", "Up to 11 eV, the mean ε₂, smoothed, has 5 peaks, of which the lowest in energy and the most prominent are 1.9 at 4.4 eV, 3.3 at 5.2 eV, 2.8 at 6.0 eV and 3.7 at 10.8 eV."]}, "run_times": {"this_property": ["Our DFT code, HSE06 single point with band energies (40 atoms, 3×3×3 k-mesh, bands at 3 k-points, spin-polarised): 9.1 min on 16 vCPUs (AMD EPYC).", "Our DFT code, r²SCAN+U single point with independent-particle optics, 2 runs (40 atoms, 108 k-points, spin-polarised): 53 s (1 k-point for the optics, 97 empty bands) and 40 min (137 empty bands) on 16 vCPUs (AMD EPYC).", "Together these used 13 vCPU-hours."]}}